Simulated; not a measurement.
{"formula": "Na6WP4", "space_group": "P6_3mc", "property": "band gap under pressure", "method": {"name": "r²SCAN, from cells of slightly less and more volume with the shape and atoms relaxed, at 0 K", "program": "dft", "known_error": "In our tests of r²SCAN on nine mostly stiff crystals without moments, the gap's dE/d ln V was on average 1.0 eV from the measured one and its dE/dP 7 meV per GPa, though a soft crystal's error per GPa can be many times that."}, "notes": ["The slopes leave out spin–orbit coupling, which can change them.", "The remaining notes are on the crystal's structure and ground state.", "The gap in r²SCAN is typically 20 to 30% too narrow, by our tests."], "caution": "Some of these results are doubtful; see the notes after them.", "structure": {"cell": {"a": 9.117, "c": 7.142}, "sites": [["Na", "6c", 0.1477, 0.8523, 0], ["Na", "6c", 0.4676, 0.5324, 0.3228], ["W", "2b", "1/3", "2/3", 0.7107], ["P", "2b", "1/3", "2/3", 0.0329], ["P", "6c", 0.1946, 0.8054, 0.6083]], "relaxed_in": "r²SCAN", "starting_structure": "a calculated one from the Materials Project"}, "values": {"gap_slope_with_pressure_meV_per_GPa": 11.9, "gap_slope_with_log_volume_eV": -0.38, "least_direct_gap_slope_with_log_volume_eV": -0.32, "hydrostatic_bulk_modulus_GPa": 32.0}, "ground_state": {"method": "r²SCAN", "program": "dft", "energy_above_hull_meV_per_atom": 0, "band_gap_eV": 1.52, "band_gap_with_spin_orbit_eV": 1.44, "magnetic_order": "none"}, "notes_on_the_results": {"notes": ["With 2% less and more volume (steps of 0.02 in ln V), and the shape and atoms relaxed, the pressure changes by +0.67 and −0.61 GPa, which is a bulk modulus of 32.0 GPa. Each 1% of volume changes a by 0.30% and c by 0.40%.", "The r²SCAN gap changes by +8 meV when squeezed and by −8 meV when stretched, so dE/d ln V is −0.38 eV and dE/dP is 11.9 meV per GPa.", "The least direct gap changes by +6 meV when squeezed and by −7 meV when stretched, so its dE/d ln V is −0.32 eV and its dE/dP is 10.0 meV per GPa.", "A slope of under 1 eV in the volume is within the method's error, so even its sign is unsure."]}, "run_times": {"this_property": ["r²SCAN relaxation in a fixed cell, 7 runs (22 atoms, 96 k-points): from 13 s (1 step) to 33 s (5 steps) on 16 vCPUs (AMD EPYC), summing to 2.5 min.", "r²SCAN single point with band energies, 3 runs (22 atoms, 36 k-points, bands at 20 k-points): 9 to 13 s each on 16 vCPUs (AMD EPYC), summing to 34 s.", "Together these used 50 vCPU-minutes."]}}